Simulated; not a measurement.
{"formula": "EuTe", "space_group": "Fm-3m", "property": "the elastic constants, and the bulk, shear and Young's moduli, in HSE06", "method": {"name": "small strains in HSE06, starting from the crystal as relaxed in HSE06", "program": "dft", "run_in": "HSE06", "as_run": ["The DFT code strained the relaxed crystal in HSE06. Its stresses aren't corrected for its coarse k-mesh, since r²SCAN may not hold this insulator's state."], "in_general": "The crystal is relaxed in HSE06, with D3 dispersion if its ground state is in HSE06+D3 or has layers, chains or molecules, and strained slightly along each independent direction, in its magnetic order. Each cell's atoms are relaxed on a coarse k-mesh, and r²SCAN's change of stress on a fine one corrects for that, except in magnetic, correlated or nearly gapless insulators. The moduli are Hill's means at 0 K. The DFT code relaxes the crystal and each strained cell's atoms, and gives the stresses. Our own scripts combine them and fit the constants."}, "notes": ["The DFT code strained the relaxed crystal in HSE06. Its stresses aren't corrected for its coarse k-mesh, since r²SCAN may not hold this insulator's state."], "structure": {"cell": {"a": 6.634}, "sites": [["Eu", "4a", 0, 0, 0], ["Te", "4b", 0.5, 0.5, 0.5]], "relaxed_in": "HSE06", "starting_structure": "a measured one from the Crystallography Open Database"}, "values": {"bulk_modulus_in_HSE06_in_GPa": 35, "shear_modulus_in_HSE06_in_GPa": 23, "Young's_modulus_in_HSE06_in_GPa": 56}, "notes_on_the_results": {"notes": ["Elastic constants in GPa (atoms relaxed under strains of about 1%, averaged over magnetic domains): C₁₁ = 85.0, C₁₂ = 9.2, C₄₄ = 16.2.", "A polycrystal, by Hill's mean: bulk modulus 34.5 GPa, shear modulus 22.9 GPa, Young's modulus 56.3 GPa, Poisson's ratio 0.23."]}, "run_times": {"this_calculation": ["HSE06 relaxation in a fixed cell for the elastic constants, 5 runs (4 atoms, 196 k-points, spin-polarised, 1 step): 2.9 to 9.4 min each on 16 vCPUs (Intel Xeon), summing to 32 min."]}}